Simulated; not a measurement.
{"formula": "RhS2O6F2", "space_group": "P-1", "property": "orbital make-up of the electronic states", "method": {"name": "r²SCAN+rVV10, with Löwdin's projections of the states", "program": "our DFT code", "known_error": "In our tests on 61 crystals, our DFT code and VASP agreed within 0.05 eV on a centre and 1 point on a share nine times in ten, but another choice of orbitals often changes a share by 10 to 60% of itself, and typically moves a centre by 0.1 eV, or by 0.3 for an early metal's d and 0.7 for a metal's p."}, "notes": ["Our DFT code projects the states on free atoms' orbitals, made orthogonal by Löwdin's method, and our own script averages over energy, so counts and shares are approximate.", "A shell's centre is the mean energy of the middle 80% of its filled states, over all its element's atoms, and its marks are the means around their 10% and 90% points. Its count includes its share of the bonds, so a formally empty shell has one too.", "What a shell has below the lowest energy that is counted, as in the 2s bands of N, O and F, is left out, so its count can be short.", "Energies are from the valence-band top, and states are counted down to −12 eV. A shell may have gaps between its marks, so its centre is a mean and needn't be a level. Weight in a distant band can pull a mark far out, and the centre too.", "The shares of the highest filled and the lowest empty state are means over any states that are degenerate with them. Those within 0.3 eV can differ, since a flatter band nearby can outweigh that state.", "The rest of the states lies in shells that aren't named, such as most elements' outer s, or in no orbital, as between the atoms. Most metals' empty p shells aren't projected on, so their neighbours' counts and shares take in part of that weight.", "The remaining notes are on the crystal's structure and ground state.", "Without a U, the gap in r²SCAN+rVV10 of a compound with moments on an open d shell can be several times too narrow.", "r²SCAN+rVV10 can choose the wrong magnetic order, or give one to a crystal that really has none."], "caution": "The crystal's structure or ground state is in some doubt; see the notes after the results.", "values": {"filled_shells": {"Rh 4d": {"electrons_per_atom": 7.5, "centre_eV": -1.17, "lower_mark_eV": -5.8, "upper_mark_eV": -0.2}, "S 3p": {"electrons_per_atom": 1.2, "centre_eV": -8.38, "lower_mark_eV": -9.8, "upper_mark_eV": -4.7}, "O 2p": {"electrons_per_atom": 4.7, "centre_eV": -5.12, "lower_mark_eV": -8.9, "upper_mark_eV": -2.8}, "F 2p": {"electrons_per_atom": 5.1, "centre_eV": -6.8, "lower_mark_eV": -9.9, "upper_mark_eV": -4.5}}, "shares_within_0.3_eV_of_the_valence_band_top_percent": {"Rh 4d": 74, "O 2p": 19, "S 3p": 1, "F 2p": 1, "the rest": 5}, "shares_within_0.3_eV_of_the_conduction_band_bottom_percent": {"Rh 4d": 66, "O 2p": 19, "S 3p": 3, "F 2p": 2, "the rest": 10}, "shares_of_the_highest_filled_state_percent": {"Rh 4d": 68, "O 2p": 24, "F 2p": 1, "S 3p": 1, "the rest": 6}, "shares_of_the_lowest_empty_state_percent": {"Rh 4d": 66, "O 2p": 18, "S 3p": 3, "F 2p": 2, "the rest": 11}}, "structure": {"cell": {"a": 4.813, "b": 4.977, "c": 6.914, "alpha": 92.56, "beta": 90.91, "gamma": 118.11}, "sites": [["Rh", "1a", 0, 0, 0], ["S", "2i", 0.3414, 0.6764, 0.7635], ["O", "2i", 0.0557, 0.6893, 0.8179], ["O", "2i", 0.34, 0.3943, 0.7989], ["O", "2i", 0.3688, 0.0438, 0.1801], ["F", "2i", 0.3284, 0.6851, 0.5387]], "relaxed_in": "r²SCAN+rVV10", "starting_structure": "a calculated one from the Alexandria database"}, "ground_state": {"method": "r²SCAN+rVV10", "program": "our DFT code", "energy_above_hull_meV_per_atom": 46, "magnetic_order": "antiferromagnetic", "kind_of_order_is_decided_in_this_method": false}, "notes_on_the_results": {"notes": ["The remaining notes are on the crystal's structure and ground state.", "The crystal's relaxation began in space group P-3 with 11 atoms in the primitive cell, and didn't keep that symmetry.", "The magnetic order is undecided, since the lowest states are too close to rank with confidence.", "The ground state leaves out spin–orbit coupling, which is strong on Rh, and can change or remove the moments, and with them the order and any gap."]}, "run_times": {"this_property": ["Our DFT code, r²SCAN+rVV10 single point with density of states (22 atoms, 60 k-points, 616-point k-mesh for the density of states, spin-polarised): 2.0 min on 16 vCPUs (AMD EPYC)."]}}